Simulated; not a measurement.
{"formula": "Ba4Bi2O", "space_group": "I4mm", "property": "refractive index and optical absorption", "method": {"name": "r²SCAN with spin–orbit coupling, by independent particles, with the shift that would give HSE06's gap without the coupling, and without excitons, local fields or phonons", "program": "dft", "known_error": "In our tests it missed 15 measured gaps of compounds of Tl, Pb or Bi by 0.4 eV on average, mostly too low, and eight refractive indices were 4% too high."}, "notes": ["Each transition is smeared by 0.1 eV, which limits how well an onset is placed.", "The remaining notes are on the crystal's structure and ground state.", "The ground state's two gaps alone don't show whether spin–orbit coupling has inverted the bands.", "Without spin–orbit coupling, the gap in r²SCAN+rVV10 of a compound of Pb, Bi or Po can be far wider than the real one, as it is in PbTe and Bi₂Te₃.", "With spin–orbit coupling a gap in r²SCAN+rVV10 is usually too narrow, unless the bands are inverted, so it needn't be nearer the real one than the gap without."], "caution": "Some of these results are doubtful; see the notes after them.", "values": {"refractive_index_at_long_wavelengths": 3.12, "electronic_permittivity": 9.71, "refractive_index_at_589_nm": 3.51, "refractive_index_at_589_nm_by_polarisation": {"across c": 3.39, "along c": 3.76}, "birefringence_at_long_wavelengths": 0.17, "birefringence_at_589_nm": 0.372, "abbe_number": null, "onset_of_direct_absorption_at_1_per_μm_eV": 0.7, "onset_above_band_gap_eV": 0.15, "onset_of_direct_absorption_at_10_per_μm_eV": 1.69, "direct_absorption_at_589_nm_per_μm": 24, "efficiency_of_an_ideal_solar_cell_0.5_μm_thick_by_direct_absorption_percent": 15.7}, "structure": {"cell": {"a": 5.26, "c": 18.766}, "sites": [["Ba", "2a", 0, 0, 0], ["Ba", "2a", 0, 0, 0.3436], ["Ba", "4b", 0, 0.5, 0.1632], ["Bi", "2a", 0, 0, 0.5276], ["Bi", "2a", 0, 0, 0.8024], ["O", "2a", 0, 0, 0.144]], "relaxed_in": "r²SCAN+rVV10", "starting_structure": "a calculated one from the Materials Project"}, "ground_state": {"method": "r²SCAN+rVV10", "program": "dft", "energy_above_hull_meV_per_atom": 0, "magnetic_order": "none"}, "notes_on_the_results": {"notes": ["Every transition is moved up by 0.18 eV, which without the coupling would make the least direct gap 1.07 eV, as in HSE06. The coupling narrows r²SCAN's least direct gap by 0.52 eV, to 0.37 eV, which the shift makes 0.55 eV. It narrows r²SCAN's band gap by 0.52 eV, and the same change turns the 1.07 eV in HSE06 into 0.55 eV.", "Some polarisation reaches 1 per μm at 0.55 eV, and at 1.25 eV all of them do, a spread of 0.70 eV. By axis, it is first reached at 0.55 eV across c and 1.25 eV along c.", "Up to 8 eV, the mean ε₂, smoothed, has peaks of 8.8 at 2.4 eV and 8.7 at 4.0 eV.", "Light of 589 nm lies above the direct gap, so the index there is the real part of a complex one, which we haven't tested and which can change fast with the wavelength. The mean index doesn't rise from 656 nm to 486, where it is 3.46 and 2.97, so it has no Abbe number.", "Sunlight (AM1.5G) offers 64.9 mA/cm² above the band gap of 0.55 eV, of which a film 500 nm thick on a mirror, with no reflection at its front, absorbs 60.3. With only the radiative loss of a perfect absorber with that gap, a film's efficiency would be 15.7%.", "Without the coupling, by the same functional and shift, absorption would reach 1 per μm at 1.09 eV, which is 0.02 eV above its band gap of 1.07 eV; the spread between polarisations would be 0.60 eV; at 589 nm the absorption would be 16 per μm and the index 3.64; a film's efficiency would be 30.8%.", "The coupling could be strong enough here to have inverted the bands, which this crystal's symmetry wouldn't show. If it has, this isn't an ordinary insulator's spectrum."]}, "run_times": {"this_property": ["r²SCAN single point, 2 runs (7 atoms): 3 s (36 k-points) and 9 s (147 k-points) on 4 vCPUs (AMD EPYC).", "r²SCAN single point with band energies, 2 runs (7 atoms, 100 k-points): 7 s (bands at 3 k-points) and 22 s (bands at 59 k-points) on 4 vCPUs (AMD EPYC).", "HSE06 single point with band energies (7 atoms, 75 k-points, bands at 1 k-point): 44 s on 16 vCPUs (AMD EPYC).", "r²SCAN+SOC single point with band energies (7 atoms, 75 k-points, with a search for the band edges): 59 s on 16 vCPUs (AMD EPYC).", "r²SCAN+SOC ground state and band symmetries (7 atoms, 6×6×6 k-mesh): 27 s on 16 vCPUs (AMD EPYC).", "r²SCAN+SOC single point with independent-particle optics (7 atoms, 243 k-points, 1,944-point k-mesh for the optics, 130 empty bands): 7.6 min on 16 vCPUs (AMD EPYC).", "r²SCAN single point with independent-particle optics (7 atoms, 243 k-points, 1,944-point k-mesh for the optics, 65 empty bands): 2.0 min on 16 vCPUs (Intel Xeon).", "r²SCAN single point with independent-particle optics (7 atoms, 147 k-points, 65 empty bands): 2.1 min on 4 vCPUs (AMD EPYC).", "Together these used 3.3 vCPU-hours."]}}